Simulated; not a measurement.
{"fragment": "MoF2", "formula": "MoF2", "face": "hexagonal MoSi₂(10-11)", "about": "Part of a network of reactions for the thermal atomic layer deposition of MoSi2 on itself. The slab was cut from the crystal at rev-vdW-DF2's lattice (a = 4.612, c = 6.600 Å), and is 6.8 Å thick, with its lowest 45% of atoms held and Si outermost. In rev-vdW-DF2 it had the lowest surface energy, by only 0.7%, of 24 endings of 6 low-index faces that aren't polar, each in its smallest cell, at chemical potentials midway between those of the film's equilibria with its two neighbouring solids. In rev-vdW-DF2's tests of this slab with Cl, CO and an adatom, a finer k-mesh than the energies' moved an energy of adsorption by up to 0.02 eV (1.5%), a wider cell (where the site was the same) by 0.02 eV (1.3%), and more held layers by 0.03 eV (2.0%), where the percentages are of those energies' mean size. The solid MoSi2 of a cycle's reactions is the usual form, against which this one's static energy is +0.028 eV an atom in rev-vdW-DF2. The film is taken to be this form of the crystal, though it may grow in another, or be amorphous.", "method": "Plane-wave PAW DFT. rev-vdW-DF2 made the structures and vibrations, from starts that learned potentials proposed, and r²SCAN+rVV10, optB88-vdW and RPBE are single points on those structures. optB88-vdW is close kin to rev-vdW-DF2, so their agreement shows little, and RPBE has no dispersion, so it binds large fragments too weakly. A star marks what is adsorbed. Each fragment is alone in its cell on a clean face, where a film that grows is crowded and rough. Energies are electronic, with no zero-point energy unless they say so. The slab is Mo18Si42, with its lowest 27 atoms held, in a cell of 1.07 nm² by 22.5 Å, with a dipole correction. Its k-mesh is 2×2 shifted for structures and 3×3 for energies, which are extrapolated from a Gaussian smearing of 0.2 eV. Each energy had a search for lower electronic states. rev-vdW-DF2's also tested for a magnet, and the other methods have spin only where it found one. Free molecules and solids were relaxed in rev-vdW-DF2 too, in cells and meshes of their own, and each method has one cutoff for them and the slab. Atoms count as bonded within 1.22 times the sum of their covalent radii plus 0.1 Å, and hollows of different stacking aren't told apart. Wavenumbers are with the slab held still, so by the reduced mass the stretch of a bond to one of its atoms is too low, by up to about half where that atom is much the lighter.", "search": "The learned potential PET-MAD relaxed 112 starts, which were made by docking it at random sites. It then tried 64 changes to the lowest. Another learned potential relaxed 144 more starts. DFT relaxed 5 of the proposed structures.", "known_errors": ["Against 9 binding energies of H, O and small molecules on Ru, Rh and Ir, derived from measurements, the mean absolute error was 0.33 eV (29% of the mean size) in rev-vdW-DF2, 0.49 (43%) in r²SCAN+rVV10, 0.33 (29%) in optB88-vdW and 0.29 (25%) in RPBE. In rev-vdW-DF2, all of them were too strong. RPBE's error is mostly that of NH₃ and two alkanes, which it binds too weakly or not at all. In rev-vdW-DF2, 7 differences between them of over 0.2 eV (0.61 on average) were 25% off, and 100% had the right sign. So rev-vdW-DF2 missed our pass mark (0.2 eV and 25%, with differences under 50% off and 85% right in sign). Trends between faces are barely tested. No measured case had a halogen, a precursor or a large ligand, or was on Mo or a compound.", "In all 26 whole reactions that were checked against tabulated enthalpies (of metal halides, carbonyls and RuO₄), all four methods put the way from the gaseous precursor to the film too far uphill, by a mean 1.6 to 1.9 eV a molecule (47% to 57% of the mean size). Their spread doesn't show this error, and how it's shared among the steps is unknown.", "A random 75 early fragments were searched again, about three times as hard and from another seed. In rev-vdW-DF2 that found a state over 0.1 eV lower (3% of a mean formation energy) in 6 of them, by at most 0.8 eV. The larger ones among them had had about 50 to 65 starts on PET-MAD, where later ones have 112."], "first_starts_that_became_something_else_on_PET-MAD": {"MoF* + F*": 36}, "formation_energy_eV": {"reaction": "Mo(solid) + 2 HF(g) → MoF2* + H2(g)", "rev-vdW-DF2": -1.5, "r²SCAN+rVV10": -1.69, "optB88-vdW": -1.7, "RPBE": -1.12, "range": "0.58 eV, 39% of their mean size (0.20 eV without RPBE)", "signs": "agree"}, "in_rev-vdW-DF2": {"bonded": "Mo to 2 Mo and 4 Si; F to 1 Si", "bonds_to_the_slab_Å": {"Mo1–Si(s)": [2.49, 2.78, 2.88, 3.19], "Mo1–Mo(s)": [2.56, 2.58], "F3–Si(s)": [1.71]}, "own_bonds_Å": {"Mo1–F2": 1.89, "Mo1–F3": 2.37}, "bader_charge_e": -0.57, "bader_charges_e": {"Mo1": 0.9, "F2": -0.61, "F3": -0.86}, "work_function_eV": {"clean": 5.07, "with_it": 5.47}, "d_band_centre_of_the_bonded_atoms_when_clean_eV": -0.19, "largest_move_of_a_slab_atom_Å": 0.22, "poses_and_their_eV_above_it_on_the_structures_mesh": [["Mo to 2 Mo and 4 Si; F to 1 Si", 0.0], ["Mo to 1 Mo and 4 Si", 0.22], ["Mo to 1 Mo and 4 Si; F to 1 Si", 0.46]], "structure_Å": "Mo1 0.00 0.00 0.54; F2 0.51 0.21 2.34; F3 -1.02 -2.03 1.22; Mo(s) 0.83 -1.04 -1.65; Mo(s) -0.59 1.81 -1.21; Si(s) 1.90 1.26 -0.48; Si(s) -1.40 -2.32 -0.42; Si(s) 2.89 -1.27 0.09; Si(s) -2.70 0.40 0.04"}, "run_times": ["a search for a fragment's poses with the learned potential PET-MAD (63 atoms): 321 s on 16 vCPUs (AMD EPYC).", "relaxations with a learned potential, and not DFT (63 atoms): 15 s on one shared H100.", "rev-vdW-DF2 relaxation of a slab, 6 runs (60 to 63 atoms): 35 to 428 s each on 16 vCPUs (AMD EPYC, Intel Xeon).", "rev-vdW-DF2 single point on a slab, with a search for lower electronic states, 3 runs (60 to 63 atoms): 17 to 276 s each on 16 vCPUs (AMD EPYC, Intel Xeon).", "r²SCAN+rVV10 single point on a slab, with a search for lower electronic states, 2 runs (60 to 63 atoms): 61 to 111 s each on 16 vCPUs (AMD EPYC, Intel Xeon).", "optB88-vdW single point on a slab, with a search for lower electronic states, 2 runs (60 to 63 atoms): 31 to 101 s each on 16 vCPUs (Intel Xeon).", "RPBE single point on a slab, with a search for lower electronic states, 2 runs (60 to 63 atoms): 22 to 34 s each on 16 vCPUs (AMD EPYC, Intel Xeon).", "rev-vdW-DF2 force constants of an adsorbate by finite differences in the DFT code (63 atoms): 208 s on 16 vCPUs (Intel Xeon)."]}